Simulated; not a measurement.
{"formula": "Tl2CdSnSe4", "space_group": "I-42m", "property": "relaxed structure and ground state", "method": {"name": "r²SCAN+D3", "program": "dft", "in_general": "The crystal is relaxed with density functional theory in a plane-wave PAW code, using r²SCAN+D3, with spin. That is r²SCAN, a meta-GGA functional, with the D3(BJ) correction for dispersion forces. DFT starts from a learned potential's guess (PET-MAD or PET-OMat) where that lies near the starting structure, and from the starting structure too where the guess goes far. A few collinear magnetic orders are tried wherever a moment survives, and the relaxation keeps the starting symmetry unless such an order lowers it. All this is at 0 K, for perfectly ordered crystals, without zero-point energy, spin–orbit coupling or a Hubbard U. D3 adds an attraction between pairs of atoms, whose strength goes by their elements and their numbers of neighbours. It is used with Becke–Johnson damping and without its three-body term. D4 has one, but its pair terms differ too, since they depend on charges and have other fitted numbers. In the binding between layers, chains or molecules, that difference outweighed the triples in about half of 38 crystals that we compared. For some elements the pairs' strength can change abruptly with the number of neighbours, which put steps of up to 75 meV per atom in the energies of their measured crystals as we scaled the cells. Such steps turned up with Cr, Mn, Fe, Co, Ni, Ge, Mo, Tc, Ru, Pd, In, Sn, W, Re, Tl and Pb, though seldom with some of them.", "caveats": ["Spin–orbit coupling, which is left out, may narrow or close this gap. In our tests on 202 insulators with thallium, pooled over methods from PBE and r²SCAN to hybrids and G₀W₀, it took 0.15 eV off the gap in the median, and up to 1.0."]}, "notes": ["The dispersion term of r²SCAN+D3 can change abruptly with an atom's number of neighbours. As we scaled measured crystals' cells, this put steps of up to 6 meV per atom in the energies of some with Sn, and of up to 6 meV per atom in the energies of some with Tl. We didn't check this crystal or its elements' references for such a step. One could make its cell and energy wrong."], "values": {"volume_Å3_per_atom": 27.98, "density_g_per_cm3": 7.09, "formation_energy_eV_per_atom": -0.569, "band_gap_eV": 0.97, "least_direct_gap_eV": 0.97, "magnetic_order": "none"}, "structure": {"cell": {"a": 8.062, "c": 6.889}, "sites": [["Tl", "4c", 0, 0.5, 0], ["Cd", "2a", 0, 0, 0], ["Sn", "2b", 0, 0, 0.5], ["Se", "8i", 0.1733, 0.1733, 0.2657]], "relaxed_in": "r²SCAN+D3", "starting_structure": "a calculated one, made by putting other elements into a structure from the Materials Project or the Crystallography Open Database and relaxing it with the learned potential PET-OMat", "before_relaxation": {"space_group": "I-42m", "cell": {"a": 8.253, "c": 7.038}, "sites": [["Tl", "4c", 0, 0.5, 0], ["Cd", "2a", 0, 0, 0], ["Sn", "2b", 0, 0, 0.5], ["Se", "8i", 0.1704, 0.1704, 0.2661]]}}, "notes_on_the_results": {"notes": ["Relaxed Tl₂CdSnSe₄: space group I-42m, 8 atoms in the primitive cell, 27.98 Å³ per atom, 7.09 g/cm³", "Neighbours: Tl has 8 Se (4 at 3.39 and 4 at 3.50 Å) and 2 Tl at 3.44 Å. Cd has 4 Se at 2.69 Å [CdSe₄ tetrahedron, angles 94 to 118°]. Sn has 4 Se at 2.55 Å [SnSe₄ tetrahedron, angles 102 to 114°]. Se has 1 Sn at 2.55 Å, 1 Cd at 2.69 Å (Sn–Se–Cd 82°) and 4 Tl (2 at 3.39 and 2 at 3.50 Å). The shortest Cd–Sn distance is 3.44 Å.", "Formation energy: −0.569 eV per atom, from hcp Tl (space group P6_3/mmc), hcp Cd (space group P6_3/mmc), grey Sn (space group Fd-3m) and trigonal Se (space group P3_121).", "Magnetism: no moments survive from a start with parallel spins.", "Band gap (r²SCAN+D3): 0.97 eV, direct, at the zone-boundary point k = (1, 0, 0). Spin–orbit coupling, which is left out, may narrow or close this gap. In our tests on 202 insulators with thallium, pooled over methods from PBE and r²SCAN to hybrids and G₀W₀, it took 0.15 eV off the gap in the median, and up to 1.0. Here k is in the reciprocal axes of the conventional cell."]}, "run_times": {"this_calculation": ["The learned potential PET-MAD, first guess at the structure, which DFT may not use (8 atoms): 13 s on 4 vCPUs (AMD EPYC).", "r²SCAN+D3 single point (8 atoms, 45 k-points, spin-polarised): 16 s on 4 vCPUs (AMD EPYC).", "r²SCAN+D3 relaxation, 2 runs (8 atoms): 18 s (45 k-points, 6 steps) and 60 s (192 k-points, 5 steps) on 4 vCPUs.", "r²SCAN+D3 single point with band energies, 2 runs (8 atoms, 5×5×5 k-mesh): 8 s (bands at 3 k-points) and 16 s (bands at 59 k-points) on 4 vCPUs (AMD EPYC).", "s-dftd3, D3 dispersion energies at several volumes (8 atoms): 1 s on 4 vCPUs (AMD EPYC).", "Together these used 8.8 vCPU-minutes."]}}